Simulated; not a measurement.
{"material": "amorphous Zr₀.₈Ga₀.₂O₁.₉ on GaN", "family": "amorphous insulators on GaN and silicon carbide", "design": {"channel": "GaN", "host": "Zr", "guest": "Ga", "share": 0.2, "nitrogen": 0}, "what": "one periodic stack of amorphous Zr₀.₈Ga₀.₂O₁.₉ and GaN(0001), with two interfaces", "formula": "Ga128Zr32H18N120O85", "method": "Quenched from the melt with the learned potential PET-MAD, and partly relaxed in r²SCAN with the channel's inner planes held. The barriers use this stack's line-up, HSE06 edges for the channel, and dielectric-dependent PBE0 edges for the vibrating glass. The channel is two mirrored halves, whose backs are capped with hydrogen and face each other across a gap.", "check_against_measurements": {"summary": "Barriers for holes were compared with 18 photoemission values from three groups, mostly of simple oxides on GaN. A change of insulator within one group's values was 0.63 eV off, against 1.03 eV for predicting no change, but among the metal oxides alone it was hardly better than predicting no change. Barriers for electrons failed the same check (1.6 eV off, no better than no change), and oxynitrides, the interface's own dipole and the other properties are unchecked.", "properties": {"barrier for holes": {"bar": "missed, with an error in a change of 0.63 eV, where 0.5 was allowed and predicting no change gives 1.03", "least_change_taken_as_resolved": "0.65 eV"}}, "failed": {"barrier for electrons": "an error in a change of 1.63 eV, against a bar of 0.50 and 1.60 for predicting no change"}}, "known_limit": "Against 12 measured cases on GaN and SiC, ten of this method's conduction edges were within about 0.8 eV, as often high as low. MgO's was about 3 eV too low, and that of an oxide of Al and Ti 1.5 eV too high. So a change in the barrier for electrons between insulators was no better than predicting none.", "caveats": ["By our own rule, a cell is partly crystallised if its cations' strongest Bragg peak is over half a perfect crystal's. Glassy ones have 0.15 to 0.4 of it, and some lie between.", "The hybrid's gaps of these glasses can miss those of real films by about 2 eV either way. Silica's is 9.9 eV against a measured 8.9 (Afanas'ev and Stesmans, 2000), and MgO's barriers on GaN are 2.3 eV for holes and 0.1 for electrons, against a measured 1.2 and 2.8 (Supardan and colleagues, 2019)."], "against_photoemission": "This very pair wasn't compared. In the check's ZrO₂ on GaN, the insulator's conduction edge over the channel's valence edge is 0.32 eV below one group's measured value, and the barrier for holes is 0.75 eV above one group's measured value. This design may miss by another amount.", "quench_ps": 14.1, "partly_crystallised": false, "strongest_bragg_peak_of_the_cations": 0.171, "barriers_ev": {"electrons": 1.181, "holes": 1.198}, "r2scan_gap_at_one_k_point_ev": 2.399, "largest_force_left_ev_angstrom": 0.077, "structure_from_learned_potential": {"lattice_angstrom": [[9.567, 5.524, 0.0], [-9.567, 5.524, 0.0], [0.0, 0.0, 47.055]], "sites_fractional": [["Ga", 0.9964, 0.5015, 0.5959], ["Ga", 0.1709, 0.8349, 0.5952], ["Ga", 0.0054, 0.0009, 0.5974], ["Ga", 0.1725, 0.3334, 0.5977], ["Ga", 0.3297, 0.666, 0.5951], ["Ga", 0.3351, 0.1663, 0.5945], ["Ga", 0.5021, 0.5037, 0.5954], ["Ga", 0.6727, 0.8335, 0.5976], ["Ga", 0.5046, 0.0014, 0.5963], ["Ga", 0.6656, 0.3313, 0.5948], ["Ga", 0.8334, 0.6637, 0.5922], ["Ga", 0.8362, 0.1681, 0.5992], ["N", 0.1638, 0.665, 0.5813], ["N", 0.339, 0.001, 0.5819], ["N", 0.1672, 0.1664, 0.5827], ["N", 0.3318, 0.4996, 0.582], ["N", 0.5034, 0.8326, 0.5841], ["N", 0.5004, 0.3353, 0.5821], ["N", 0.668, 0.6698, 0.5814], ["N", 0.8385, 0.003, 0.584], ["N", 0.6719, 0.1669, 0.5826], ["N", 0.8305, 0.4956, 0.5808], ["N", 0.0028, 0.835, 0.5824], ["N", 0.0031, 0.334, 0.5852], ["Ga", 0.166, 0.6661, 0.5407], ["Ga", 0.3343, 0.9999, 0.5408], ["Ga", 0.1662, 0.1667, 0.5412], ["Ga", 0.3326, 0.4995, 0.541], ["Ga", 0.5008, 0.8333, 0.5417], ["Ga", 0.5002, 0.3339, 0.5408], ["Ga", 0.6661, 0.6675, 0.5405], ["Ga", 0.8341, 0.0008, 0.542], ["Ga", 0.668, 0.1667, 0.5413], ["Ga", 0.8331, 0.4989, 0.5401], ["Ga", 0.001, 0.8346, 0.5409], ["Ga", 0.0005, 0.333, 0.5423], ["N", 0.0, 0.5, 0.5275], ["N", 0.1667, 0.8333, 0.5275], ["N", 0.0, 0.0, 0.5275], ["N", 0.1667, 0.3333, 0.5275], ["N", 0.3333, 0.6667, 0.5275], ["N", 0.3333, 0.1667, 0.5275], ["N", 0.5, 0.5, 0.5275], ["N", 0.6667, 0.8333, 0.5275], ["N", 0.5, 0.0, 0.5275], ["N", 0.6667, 0.3333, 0.5275], ["N", 0.8333, 0.6667, 0.5275], ["N", 0.8333, 0.1667, 0.5275], ["Ga", 0.0, 0.5, 0.4859], ["Ga", 0.1667, 0.8333, 0.4859], ["Ga", 0.0, 0.0, 0.4859], ["Ga", 0.1667, 0.3333, 0.4859], ["Ga", 0.3333, 0.6667, 0.4859], ["Ga", 0.3333, 0.1667, 0.4859], ["Ga", 0.5, 0.5, 0.4859], ["Ga", 0.6667, 0.8333, 0.4859], ["Ga", 0.5, 0.0, 0.4859], ["Ga", 0.6667, 0.3333, 0.4859], ["Ga", 0.8333, 0.6667, 0.4859], ["Ga", 0.8333, 0.1667, 0.4859], ["N", 0.1667, 0.6667, 0.4723], ["N", 0.3333, 1.0, 0.4723], ["N", 0.1667, 0.1667, 0.4723], ["N", 0.3333, 0.5, 0.4723], ["N", 0.5, 0.8333, 0.4723], ["N", 0.5, 0.3333, 0.4723], ["N", 0.6667, 0.6667, 0.4723], ["N", 0.8333, 1.0, 0.4723], ["N", 0.6667, 0.1667, 0.4723], ["N", 0.8333, 0.5, 0.4723], ["N", 0.0, 0.8333, 0.4723], ["N", 1.0, 0.3333, 0.4723], ["Ga", 0.1667, 0.6667, 0.4307], ["Ga", 0.3333, 1.0, 0.4307], ["Ga", 0.1667, 0.1667, 0.4307], ["Ga", 0.3333, 0.5, 0.4307], ["Ga", 0.5, 0.8333, 0.4307], ["Ga", 0.5, 0.3333, 0.4307], ["Ga", 0.6667, 0.6667, 0.4307], ["Ga", 0.8333, 1.0, 0.4307], ["Ga", 0.6667, 0.1667, 0.4307], ["Ga", 0.8333, 0.5, 0.4307], ["Ga", 0.0, 0.8333, 0.4307], ["Ga", 1.0, 0.3333, 0.4307], ["N", 0.0, 0.5, 0.4171], ["N", 0.1667, 0.8333, 0.4171], ["N", 0.0, 0.0, 0.4171], ["N", 0.1667, 0.3333, 0.4171], ["N", 0.3333, 0.6667, 0.4171], ["N", 0.3333, 0.1667, 0.4171], ["N", 0.5, 0.5, 0.4171], ["N", 0.6667, 0.8333, 0.4171], ["N", 0.5, 0.0, 0.4171], ["N", 0.6667, 0.3333, 0.4171], ["N", 0.8333, 0.6667, 0.4171], ["N", 0.8333, 0.1667, 0.4171], ["Ga", 0.0, 0.5, 0.3755], ["Ga", 0.1667, 0.8333, 0.3755], ["Ga", 0.0, 0.0, 0.3755], ["Ga", 0.1667, 0.3333, 0.3755], ["Ga", 0.3333, 0.6667, 0.3755], ["Ga", 0.3333, 0.1667, 0.3755], ["Ga", 0.5, 0.5, 0.3755], ["Ga", 0.6667, 0.8333, 0.3755], ["Ga", 0.5, 0.0, 0.3755], ["Ga", 0.6667, 0.3333, 0.3755], ["Ga", 0.8333, 0.6667, 0.3755], ["Ga", 0.8333, 0.1667, 0.3755], ["N", 0.1667, 0.6667, 0.3619], ["N", 0.3333, 1.0, 0.3619], ["N", 0.1667, 0.1667, 0.3619], ["N", 0.3333, 0.5, 0.3619], ["N", 0.5, 0.8333, 0.3619], ["N", 0.5, 0.3333, 0.3619], ["N", 0.6667, 0.6667, 0.3619], ["N", 0.8333, 1.0, 0.3619], ["N", 0.6667, 0.1667, 0.3619], ["N", 0.8333, 0.5, 0.3619], ["N", 0.0, 0.8333, 0.3619], ["N", 1.0, 0.3333, 0.3619], ["H", 0.3333, 1.0, 0.3402], ["H", 0.1667, 0.1667, 0.3402], ["H", 0.3333, 0.5, 0.3402], ["H", 0.5, 0.8333, 0.3402], ["H", 0.6667, 0.6667, 0.3402], ["H", 0.6667, 0.1667, 0.3402], ["H", 0.8333, 0.5, 0.3402], ["H", 0.0, 0.8333, 0.3402], ["H", 1.0, 0.3333, 0.3402], ["Ga", 0.9903, 0.4918, 0.9973], ["Ga", 0.1688, 0.835, 0.0012], ["Ga", 0.9978, 0.9976, 0.0001], ["Ga", 0.1653, 0.3342, 0.0011], ["Ga", 0.3332, 0.6673, 0.9988], ["Ga", 0.3337, 0.1694, 0.0003], ["Ga", 0.4961, 0.5003, 0.0011], ["Ga", 0.6655, 0.8325, 0.9995], ["Ga", 0.5043, 0.0061, 0.0007], ["Ga", 0.6633, 0.3406, 0.0019], ["Ga", 0.8343, 0.6674, 0.0003], ["Ga", 0.8366, 0.1639, 0.0016], ["N", 0.1616, 0.6615, 0.0115], ["N", 0.3357, 0.0034, 0.014], ["N", 0.1648, 0.1642, 0.0137], ["N", 0.3311, 0.5015, 0.0142], ["N", 0.5003, 0.8364, 0.0131], ["N", 0.4955, 0.3346, 0.0148], ["N", 0.6659, 0.6664, 0.0133], ["N", 0.8319, 0.9957, 0.0142], ["N", 0.6717, 0.174, 0.0137], ["N", 0.8331, 0.5018, 0.0141], ["N", 0.0015, 0.8347, 0.0143], ["N", 0.9983, 0.3333, 0.014], ["Ga", 0.1657, 0.665, 0.0541], ["Ga", 0.3337, 0.0008, 0.0553], ["Ga", 0.1664, 0.1661, 0.0551], ["Ga", 0.333, 0.5002, 0.0553], ["Ga", 0.5001, 0.8336, 0.0548], ["Ga", 0.4992, 0.3334, 0.0558], ["Ga", 0.6669, 0.6668, 0.0549], ["Ga", 0.8333, 0.999, 0.0554], ["Ga", 0.6674, 0.1677, 0.0552], ["Ga", 0.8343, 0.5006, 0.0552], ["Ga", 0.0002, 0.8338, 0.0553], ["Ga", 0.9997, 0.334, 0.0552], ["N", 0.0, 0.5, 0.0688], ["N", 0.1667, 0.8333, 0.0688], ["N", 0.0, 0.0, 0.0688], ["N", 0.1667, 0.3333, 0.0688], ["N", 0.3333, 0.6667, 0.0688], ["N", 0.3333, 0.1667, 0.0688], ["N", 0.5, 0.5, 0.0688], ["N", 0.6667, 0.8333, 0.0688], ["N", 0.5, 0.0, 0.0688], ["N", 0.6667, 0.3333, 0.0688], ["N", 0.8333, 0.6667, 0.0688], ["N", 0.8333, 0.1667, 0.0688], ["Ga", 0.0, 0.5, 0.1104], ["Ga", 0.1667, 0.8333, 0.1104], ["Ga", 0.0, 0.0, 0.1104], ["Ga", 0.1667, 0.3333, 0.1104], ["Ga", 0.3333, 0.6667, 0.1104], ["Ga", 0.3333, 0.1667, 0.1104], ["Ga", 0.5, 0.5, 0.1104], ["Ga", 0.6667, 0.8333, 0.1104], ["Ga", 0.5, 0.0, 0.1104], ["Ga", 0.6667, 0.3333, 0.1104], ["Ga", 0.8333, 0.6667, 0.1104], ["Ga", 0.8333, 0.1667, 0.1104], ["N", 0.1667, 0.6667, 0.124], ["N", 0.3333, 1.0, 0.124], ["N", 0.1667, 0.1667, 0.124], ["N", 0.3333, 0.5, 0.124], ["N", 0.5, 0.8333, 0.124], ["N", 0.5, 0.3333, 0.124], ["N", 0.6667, 0.6667, 0.124], ["N", 0.8333, 1.0, 0.124], ["N", 0.6667, 0.1667, 0.124], ["N", 0.8333, 0.5, 0.124], ["N", 0.0, 0.8333, 0.124], ["N", 1.0, 0.3333, 0.124], ["Ga", 0.1667, 0.6667, 0.1656], ["Ga", 0.3333, 1.0, 0.1656], ["Ga", 0.1667, 0.1667, 0.1656], ["Ga", 0.3333, 0.5, 0.1656], ["Ga", 0.5, 0.8333, 0.1656], ["Ga", 0.5, 0.3333, 0.1656], ["Ga", 0.6667, 0.6667, 0.1656], ["Ga", 0.8333, 1.0, 0.1656], ["Ga", 0.6667, 0.1667, 0.1656], ["Ga", 0.8333, 0.5, 0.1656], ["Ga", 0.0, 0.8333, 0.1656], ["Ga", 1.0, 0.3333, 0.1656], ["N", 0.0, 0.5, 0.1792], ["N", 0.1667, 0.8333, 0.1792], ["N", 0.0, 0.0, 0.1792], ["N", 0.1667, 0.3333, 0.1792], ["N", 0.3333, 0.6667, 0.1792], ["N", 0.3333, 0.1667, 0.1792], ["N", 0.5, 0.5, 0.1792], ["N", 0.6667, 0.8333, 0.1792], ["N", 0.5, 0.0, 0.1792], ["N", 0.6667, 0.3333, 0.1792], ["N", 0.8333, 0.6667, 0.1792], ["N", 0.8333, 0.1667, 0.1792], ["Ga", 0.0, 0.5, 0.2208], ["Ga", 0.1667, 0.8333, 0.2208], ["Ga", 0.0, 0.0, 0.2208], ["Ga", 0.1667, 0.3333, 0.2208], ["Ga", 0.3333, 0.6667, 0.2208], ["Ga", 0.3333, 0.1667, 0.2208], ["Ga", 0.5, 0.5, 0.2208], ["Ga", 0.6667, 0.8333, 0.2208], ["Ga", 0.5, 0.0, 0.2208], ["Ga", 0.6667, 0.3333, 0.2208], ["Ga", 0.8333, 0.6667, 0.2208], ["Ga", 0.8333, 0.1667, 0.2208], ["N", 0.1667, 0.6667, 0.2344], ["N", 0.3333, 1.0, 0.2344], ["N", 0.1667, 0.1667, 0.2344], ["N", 0.3333, 0.5, 0.2344], ["N", 0.5, 0.8333, 0.2344], ["N", 0.5, 0.3333, 0.2344], ["N", 0.6667, 0.6667, 0.2344], ["N", 0.8333, 1.0, 0.2344], ["N", 0.6667, 0.1667, 0.2344], ["N", 0.8333, 0.5, 0.2344], ["N", 0.0, 0.8333, 0.2344], ["N", 1.0, 0.3333, 0.2344], ["H", 0.3333, 1.0, 0.2561], ["H", 0.1667, 0.1667, 0.2561], ["H", 0.3333, 0.5, 0.2561], ["H", 0.5, 0.8333, 0.2561], ["H", 0.6667, 0.6667, 0.2561], ["H", 0.6667, 0.1667, 0.2561], ["H", 0.8333, 0.5, 0.2561], ["H", 0.0, 0.8333, 0.2561], ["H", 1.0, 0.3333, 0.2561], ["Zr", 0.7777, 0.4892, 0.6618], ["O", 0.1197, 0.5665, 0.7855], ["O", 0.7989, 0.3591, 0.9098], ["O", 0.1579, 0.4941, 0.6774], ["Zr", 0.9792, 0.3208, 0.6884], ["O", 0.8185, 0.8925, 0.8553], ["O", 0.6227, 0.3218, 0.858], ["O", 0.8916, 0.8514, 0.907], ["O", 0.1797, 0.0108, 0.9182], ["O", 0.5268, 0.3947, 0.8004], ["O", 0.9895, 0.1191, 0.9098], ["Ga", 0.1827, 0.1617, 0.6568], ["O", 0.3128, 0.3259, 0.9115], ["O", 0.4703, 0.7417, 0.8422], ["Zr", 0.5055, 0.3613, 0.9326], ["O", 0.0276, 0.6752, 0.9105], ["Ga", 0.1291, 0.5465, 0.7467], ["O", 0.2032, 0.3251, 0.6375], ["Zr", 0.133, 0.6649, 0.6569], ["O", 0.8146, 0.1293, 0.9625], ["O", 0.5336, 0.0243, 0.6356], ["O", 0.3058, 0.6345, 0.7341], ["O", 0.1199, 0.2245, 0.8577], ["Ga", 0.9766, 0.0228, 0.7109], ["O", 0.6261, 0.1939, 0.7999], ["Zr", 0.7147, 0.2278, 0.9444], ["O", 0.2242, 0.7826, 0.6948], ["O", 0.0273, 0.9964, 0.6382], ["O", 0.2039, 0.4839, 0.8444], ["O", 0.6257, 0.6146, 0.8455], ["Zr", 0.9954, 0.6633, 0.7864], ["O", 0.9785, 0.7203, 0.6766], ["Zr", 0.4629, 0.4968, 0.7751], ["O", 0.3254, 0.1819, 0.6854], ["Zr", 0.6915, 0.2038, 0.877], ["Zr", 0.5726, 0.8974, 0.7697], ["O", 0.1493, 0.3093, 0.9631], ["O", 0.6, 0.3369, 0.6846], ["O", 0.9952, 0.8421, 0.7829], ["Zr", 0.3469, 0.522, 0.6575], ["O", 0.8134, 0.6504, 0.6308], ["O", 0.3058, 0.0417, 0.7786], ["O", 0.5869, 0.8078, 0.7334], ["Zr", 0.0134, 0.8199, 0.938], ["O", 0.5222, 0.1955, 0.9167], ["O", 0.3289, 0.1528, 0.6335], ["Zr", 0.7326, 0.6975, 0.884], ["O", 0.2859, 0.4571, 0.7936], ["O", 0.8342, 0.2305, 0.8484], ["O", 0.0964, 0.7079, 0.8242], ["Zr", 0.6791, 0.0057, 0.6614], ["O", 0.6331, 0.8146, 0.9042], ["Ga", 0.9755, 0.4939, 0.923], ["O", 0.5215, 0.0534, 0.9626], ["O", 0.9895, 0.0921, 0.7471], ["Zr", 0.3563, 0.0114, 0.9353], ["O", 0.9663, 0.5181, 0.6343], ["Zr", 0.4039, 0.8093, 0.7116], ["Zr", 0.4838, 0.1656, 0.6596], ["Zr", 0.1249, 0.0299, 0.7697], ["O", 0.8166, 0.5211, 0.8002], ["O", 0.8687, 0.6853, 0.9623], ["O", 0.9887, 0.9905, 0.9596], ["O", 0.8869, 0.433, 0.6864], ["Zr", 0.4519, 0.8246, 0.882], ["O", 0.1314, 0.1515, 0.8011], ["Zr", 0.6512, 0.7988, 0.8261], ["O", 0.1868, 0.8264, 0.6332], ["O", 0.4253, 0.4821, 0.6933], ["O", 0.8295, 0.1599, 0.6392], ["O", 0.7171, 0.6237, 0.6804], ["Zr", 0.0726, 0.7391, 0.8666], ["O", 0.5219, 0.034, 0.688], ["Zr", 0.6874, 0.4763, 0.8327], ["O", 0.2922, 0.6454, 0.6338], ["Zr", 0.1222, 0.31, 0.8169], ["O", 0.0155, 0.3622, 0.7326], ["O", 0.0846, 0.4389, 0.9047], ["O", 0.5669, 0.2429, 0.7366], ["O", 0.367, 0.8707, 0.9137], ["O", 0.708, 0.9815, 0.8051], ["O", 0.3649, 0.2951, 0.7534], ["Ga", 0.068, 0.7766, 0.712], ["O", 0.6672, 0.8248, 0.9595], ["Ga", 0.7662, 0.1694, 0.813], ["O", 0.3391, 0.1892, 0.9598], ["O", 0.7113, 0.089, 0.9132], ["Ga", 0.9185, 0.2053, 0.7563], ["O", 0.08, 0.9402, 0.7237], ["O", 0.2576, 0.7418, 0.8628], ["O", 0.7294, 0.1062, 0.7532], ["Zr", 0.4874, 0.21, 0.777], ["O", 0.715, 0.8607, 0.6373], ["O", 0.649, 0.3231, 0.6341], ["Zr", 0.6057, 0.6763, 0.7058], ["O", 0.3993, 0.806, 0.7927], ["O", 0.1062, 0.9264, 0.8623], ["Ga", 0.63, 0.1242, 0.7222], ["Zr", 0.2234, 0.4243, 0.8851], ["O", 0.4957, 0.7492, 0.6802], ["O", 0.577, 0.5377, 0.7374], ["Zr", 0.4572, 0.3342, 0.7139], ["Zr", 0.0087, 0.0262, 0.8732], ["O", 0.3832, 0.6083, 0.8989], ["O", 0.5563, 0.0107, 0.8647], ["O", 0.6106, 0.5487, 0.9113], ["O", 0.492, 0.5312, 0.6329], ["O", 0.4905, 0.4983, 0.9615], ["Zr", 0.2675, 0.6695, 0.8205], ["O", 0.471, 0.9607, 0.7417], ["O", 0.9301, 0.4314, 0.9601], ["O", 0.035, 0.6529, 0.7416], ["O", 0.6419, 0.3525, 0.9625], ["O", 0.0608, 0.1708, 0.6857], ["Zr", 0.4973, 0.6575, 0.9367], ["Zr", 0.1574, 0.1773, 0.938], ["O", 0.8127, 0.888, 0.6929], ["O", 0.364, 0.6708, 0.9608], ["O", 0.1886, 0.8661, 0.9623], ["O", 0.852, 0.6247, 0.8627], ["Zr", 0.796, 0.9826, 0.931], ["Zr", 0.8628, 0.8118, 0.6568], ["O", 0.5896, 0.7066, 0.7878], ["O", 0.7805, 0.1387, 0.6964], ["O", 0.9424, 0.2595, 0.794]]}, "structure_after_r2scan": {"lattice_angstrom": [[9.567, 5.524, 0.0], [-9.567, 5.524, 0.0], [0.0, 0.0, 47.055]], "sites_fractional": [["Ga", 0.9965, 0.5026, 0.596], ["Ga", 0.1713, 0.8359, 0.5954], ["Ga", 0.0054, 0.0015, 0.5976], ["Ga", 0.1725, 0.3339, 0.5979], ["Ga", 0.3298, 0.6666, 0.5951], ["Ga", 0.3352, 0.1669, 0.5946], ["Ga", 0.5019, 0.5045, 0.5957], ["Ga", 0.6721, 0.8346, 0.5974], ["Ga", 0.505, 0.0024, 0.5965], ["Ga", 0.6657, 0.3324, 0.595], ["Ga", 0.8328, 0.6642, 0.5925], ["Ga", 0.8367, 0.1691, 0.5994], ["N", 0.1641, 0.666, 0.5814], ["N", 0.3393, 0.0019, 0.582], ["N", 0.1674, 0.1668, 0.5829], ["N", 0.3318, 0.5002, 0.5822], ["N", 0.5032, 0.8336, 0.584], ["N", 0.5005, 0.3361, 0.5823], ["N", 0.6676, 0.6704, 0.5815], ["N", 0.8389, 0.0041, 0.584], ["N", 0.6724, 0.1682, 0.5828], ["N", 0.8303, 0.4967, 0.581], ["N", 0.0025, 0.8354, 0.5826], ["N", 0.0035, 0.3351, 0.5852], ["Ga", 0.166, 0.6663, 0.5407], ["Ga", 0.3345, 0.0001, 0.5409], ["Ga", 0.1662, 0.1668, 0.5413], ["Ga", 0.3325, 0.4995, 0.5411], ["Ga", 0.5008, 0.8335, 0.5417], ["Ga", 0.5003, 0.3342, 0.541], ["Ga", 0.666, 0.6675, 0.5406], ["Ga", 0.8343, 0.001, 0.5421], ["Ga", 0.668, 0.1668, 0.5414], ["Ga", 0.833, 0.4991, 0.5402], ["Ga", 0.001, 0.8346, 0.5411], ["Ga", 0.0004, 0.3332, 0.5424], ["N", 0.0, 0.5, 0.5275], ["N", 0.1667, 0.8333, 0.5275], ["N", 0.0, 0.0, 0.5275], ["N", 0.1667, 0.3333, 0.5275], ["N", 0.3333, 0.6667, 0.5275], ["N", 0.3333, 0.1667, 0.5275], ["N", 0.5, 0.5, 0.5275], ["N", 0.6667, 0.8333, 0.5275], ["N", 0.5, 0.0, 0.5275], ["N", 0.6667, 0.3333, 0.5275], ["N", 0.8333, 0.6667, 0.5275], ["N", 0.8333, 0.1667, 0.5275], ["Ga", 0.0, 0.5, 0.4859], ["Ga", 0.1667, 0.8333, 0.4859], ["Ga", 0.0, 0.0, 0.4859], ["Ga", 0.1667, 0.3333, 0.4859], ["Ga", 0.3333, 0.6667, 0.4859], ["Ga", 0.3333, 0.1667, 0.4859], ["Ga", 0.5, 0.5, 0.4859], ["Ga", 0.6667, 0.8333, 0.4859], ["Ga", 0.5, 0.0, 0.4859], ["Ga", 0.6667, 0.3333, 0.4859], ["Ga", 0.8333, 0.6667, 0.4859], ["Ga", 0.8333, 0.1667, 0.4859], ["N", 0.1667, 0.6667, 0.4723], ["N", 0.3333, 1.0, 0.4723], ["N", 0.1667, 0.1667, 0.4723], ["N", 0.3333, 0.5, 0.4723], ["N", 0.5, 0.8333, 0.4723], ["N", 0.5, 0.3333, 0.4723], ["N", 0.6667, 0.6667, 0.4723], ["N", 0.8333, 1.0, 0.4723], ["N", 0.6667, 0.1667, 0.4723], ["N", 0.8333, 0.5, 0.4723], ["N", 0.0, 0.8333, 0.4723], ["N", 1.0, 0.3333, 0.4723], ["Ga", 0.1667, 0.6667, 0.4307], ["Ga", 0.3333, 1.0, 0.4307], ["Ga", 0.1667, 0.1667, 0.4307], ["Ga", 0.3333, 0.5, 0.4307], ["Ga", 0.5, 0.8333, 0.4307], ["Ga", 0.5, 0.3333, 0.4307], ["Ga", 0.6667, 0.6667, 0.4307], ["Ga", 0.8333, 1.0, 0.4307], ["Ga", 0.6667, 0.1667, 0.4307], ["Ga", 0.8333, 0.5, 0.4307], ["Ga", 0.0, 0.8333, 0.4307], ["Ga", 1.0, 0.3333, 0.4307], ["N", 0.0, 0.5, 0.4171], ["N", 0.1667, 0.8333, 0.4171], ["N", 0.0, 0.0, 0.4171], ["N", 0.1667, 0.3333, 0.4171], ["N", 0.3333, 0.6667, 0.4171], ["N", 0.3333, 0.1667, 0.4171], ["N", 0.5, 0.5, 0.4171], ["N", 0.6667, 0.8333, 0.4171], ["N", 0.5, 0.0, 0.4171], ["N", 0.6667, 0.3333, 0.4171], ["N", 0.8333, 0.6667, 0.4171], ["N", 0.8333, 0.1667, 0.4171], ["Ga", 0.0, 0.5, 0.3755], ["Ga", 0.1667, 0.8333, 0.3755], ["Ga", 0.0, 0.0, 0.3755], ["Ga", 0.1667, 0.3333, 0.3755], ["Ga", 0.3333, 0.6667, 0.3755], ["Ga", 0.3333, 0.1667, 0.3755], ["Ga", 0.5, 0.5, 0.3755], ["Ga", 0.6667, 0.8333, 0.3755], ["Ga", 0.5, 0.0, 0.3755], ["Ga", 0.6667, 0.3333, 0.3755], ["Ga", 0.8333, 0.6667, 0.3755], ["Ga", 0.8333, 0.1667, 0.3755], ["N", 0.1667, 0.6667, 0.3619], ["N", 0.3333, 1.0, 0.3619], ["N", 0.1667, 0.1667, 0.3619], ["N", 0.3333, 0.5, 0.3619], ["N", 0.5, 0.8333, 0.3619], ["N", 0.5, 0.3333, 0.3619], ["N", 0.6667, 0.6667, 0.3619], ["N", 0.8333, 1.0, 0.3619], ["N", 0.6667, 0.1667, 0.3619], ["N", 0.8333, 0.5, 0.3619], ["N", 0.0, 0.8333, 0.3619], ["N", 1.0, 0.3333, 0.3619], ["H", 0.3333, 1.0, 0.3402], ["H", 0.1667, 0.1667, 0.3402], ["H", 0.3333, 0.5, 0.3402], ["H", 0.5, 0.8333, 0.3402], ["H", 0.6667, 0.6667, 0.3402], ["H", 0.6667, 0.1667, 0.3402], ["H", 0.8333, 0.5, 0.3402], ["H", 0.0, 0.8333, 0.3402], ["H", 1.0, 0.3333, 0.3402], ["Ga", 0.9892, 0.4898, 0.9973], ["Ga", 0.1683, 0.8337, 0.001], ["Ga", 0.9974, 0.9962, 0.0], ["Ga", 0.1649, 0.3328, 0.0009], ["Ga", 0.3328, 0.6657, 0.9989], ["Ga", 0.3329, 0.168, 0.0001], ["Ga", 0.4958, 0.4989, 0.0009], ["Ga", 0.6649, 0.8312, 0.9993], ["Ga", 0.5035, 0.0047, 0.0005], ["Ga", 0.6629, 0.3396, 0.0016], ["Ga", 0.834, 0.6665, 0.0003], ["Ga", 0.8362, 0.1624, 0.0013], ["N", 0.1612, 0.6602, 0.0114], ["N", 0.3353, 0.0023, 0.0138], ["N", 0.1646, 0.1631, 0.0137], ["N", 0.331, 0.5, 0.0141], ["N", 0.5001, 0.8354, 0.013], ["N", 0.4952, 0.3334, 0.0146], ["N", 0.6654, 0.6654, 0.0132], ["N", 0.8314, 0.9945, 0.014], ["N", 0.6713, 0.1728, 0.0134], ["N", 0.8324, 0.5006, 0.014], ["N", 0.0014, 0.8336, 0.0142], ["N", 0.998, 0.3317, 0.0139], ["Ga", 0.1655, 0.6648, 0.0541], ["Ga", 0.3337, 0.0007, 0.0552], ["Ga", 0.1664, 0.1659, 0.055], ["Ga", 0.333, 0.5001, 0.0552], ["Ga", 0.5001, 0.8335, 0.0547], ["Ga", 0.499, 0.3333, 0.0557], ["Ga", 0.6668, 0.6667, 0.0549], ["Ga", 0.8331, 0.9989, 0.0553], ["Ga", 0.6675, 0.1678, 0.0551], ["Ga", 0.8341, 0.5005, 0.0551], ["Ga", 0.0002, 0.8337, 0.0553], ["Ga", 0.9999, 0.3338, 0.0551], ["N", 0.0, 0.5, 0.0688], ["N", 0.1667, 0.8333, 0.0688], ["N", 0.0, 0.0, 0.0688], ["N", 0.1667, 0.3333, 0.0688], ["N", 0.3333, 0.6667, 0.0688], ["N", 0.3333, 0.1667, 0.0688], ["N", 0.5, 0.5, 0.0688], ["N", 0.6667, 0.8333, 0.0688], ["N", 0.5, 0.0, 0.0688], ["N", 0.6667, 0.3333, 0.0688], ["N", 0.8333, 0.6667, 0.0688], ["N", 0.8333, 0.1667, 0.0688], ["Ga", 0.0, 0.5, 0.1104], ["Ga", 0.1667, 0.8333, 0.1104], ["Ga", 0.0, 0.0, 0.1104], ["Ga", 0.1667, 0.3333, 0.1104], ["Ga", 0.3333, 0.6667, 0.1104], ["Ga", 0.3333, 0.1667, 0.1104], ["Ga", 0.5, 0.5, 0.1104], ["Ga", 0.6667, 0.8333, 0.1104], ["Ga", 0.5, 0.0, 0.1104], ["Ga", 0.6667, 0.3333, 0.1104], ["Ga", 0.8333, 0.6667, 0.1104], ["Ga", 0.8333, 0.1667, 0.1104], ["N", 0.1667, 0.6667, 0.124], ["N", 0.3333, 1.0, 0.124], ["N", 0.1667, 0.1667, 0.124], ["N", 0.3333, 0.5, 0.124], ["N", 0.5, 0.8333, 0.124], ["N", 0.5, 0.3333, 0.124], ["N", 0.6667, 0.6667, 0.124], ["N", 0.8333, 1.0, 0.124], ["N", 0.6667, 0.1667, 0.124], ["N", 0.8333, 0.5, 0.124], ["N", 0.0, 0.8333, 0.124], ["N", 1.0, 0.3333, 0.124], ["Ga", 0.1667, 0.6667, 0.1656], ["Ga", 0.3333, 1.0, 0.1656], ["Ga", 0.1667, 0.1667, 0.1656], ["Ga", 0.3333, 0.5, 0.1656], ["Ga", 0.5, 0.8333, 0.1656], ["Ga", 0.5, 0.3333, 0.1656], ["Ga", 0.6667, 0.6667, 0.1656], ["Ga", 0.8333, 1.0, 0.1656], ["Ga", 0.6667, 0.1667, 0.1656], ["Ga", 0.8333, 0.5, 0.1656], ["Ga", 0.0, 0.8333, 0.1656], ["Ga", 1.0, 0.3333, 0.1656], ["N", 0.0, 0.5, 0.1792], ["N", 0.1667, 0.8333, 0.1792], ["N", 0.0, 0.0, 0.1792], ["N", 0.1667, 0.3333, 0.1792], ["N", 0.3333, 0.6667, 0.1792], ["N", 0.3333, 0.1667, 0.1792], ["N", 0.5, 0.5, 0.1792], ["N", 0.6667, 0.8333, 0.1792], ["N", 0.5, 0.0, 0.1792], ["N", 0.6667, 0.3333, 0.1792], ["N", 0.8333, 0.6667, 0.1792], ["N", 0.8333, 0.1667, 0.1792], ["Ga", 0.0, 0.5, 0.2208], ["Ga", 0.1667, 0.8333, 0.2208], ["Ga", 0.0, 0.0, 0.2208], ["Ga", 0.1667, 0.3333, 0.2208], ["Ga", 0.3333, 0.6667, 0.2208], ["Ga", 0.3333, 0.1667, 0.2208], ["Ga", 0.5, 0.5, 0.2208], ["Ga", 0.6667, 0.8333, 0.2208], ["Ga", 0.5, 0.0, 0.2208], ["Ga", 0.6667, 0.3333, 0.2208], ["Ga", 0.8333, 0.6667, 0.2208], ["Ga", 0.8333, 0.1667, 0.2208], ["N", 0.1667, 0.6667, 0.2344], ["N", 0.3333, 1.0, 0.2344], ["N", 0.1667, 0.1667, 0.2344], ["N", 0.3333, 0.5, 0.2344], ["N", 0.5, 0.8333, 0.2344], ["N", 0.5, 0.3333, 0.2344], ["N", 0.6667, 0.6667, 0.2344], ["N", 0.8333, 1.0, 0.2344], ["N", 0.6667, 0.1667, 0.2344], ["N", 0.8333, 0.5, 0.2344], ["N", 0.0, 0.8333, 0.2344], ["N", 1.0, 0.3333, 0.2344], ["H", 0.3333, 1.0, 0.2561], ["H", 0.1667, 0.1667, 0.2561], ["H", 0.3333, 0.5, 0.2561], ["H", 0.5, 0.8333, 0.2561], ["H", 0.6667, 0.6667, 0.2561], ["H", 0.6667, 0.1667, 0.2561], ["H", 0.8333, 0.5, 0.2561], ["H", 0.0, 0.8333, 0.2561], ["H", 1.0, 0.3333, 0.2561], ["Zr", 0.7763, 0.4917, 0.6625], ["O", 0.1164, 0.5608, 0.7844], ["O", 0.7944, 0.3534, 0.9097], ["O", 0.1558, 0.4945, 0.677], ["Zr", 0.977, 0.3195, 0.6872], ["O", 0.8165, 0.8862, 0.8552], ["O", 0.6132, 0.3138, 0.8581], ["O", 0.8866, 0.846, 0.9073], ["O", 0.1763, 0.005, 0.9179], ["O", 0.5234, 0.3885, 0.8004], ["O", 0.9872, 0.1133, 0.9096], ["Ga", 0.1827, 0.1622, 0.6569], ["O", 0.3096, 0.3197, 0.9115], ["O", 0.4669, 0.7323, 0.8421], ["Zr", 0.5026, 0.3565, 0.9323], ["O", 0.0244, 0.669, 0.9103], ["Ga", 0.1259, 0.5441, 0.7456], ["O", 0.2015, 0.3251, 0.6377], ["Zr", 0.1331, 0.6663, 0.6567], ["O", 0.8123, 0.1246, 0.9623], ["O", 0.5355, 0.0266, 0.6357], ["O", 0.3033, 0.6348, 0.7336], ["O", 0.1146, 0.2169, 0.8574], ["Ga", 0.9712, 0.0224, 0.7106], ["O", 0.6084, 0.1717, 0.799], ["Zr", 0.712, 0.2219, 0.9443], ["O", 0.2207, 0.7826, 0.695], ["O", 0.0255, 0.996, 0.6384], ["O", 0.1935, 0.4756, 0.8449], ["O", 0.6236, 0.6094, 0.8454], ["Zr", 0.9876, 0.6522, 0.7862], ["O", 0.975, 0.7183, 0.6762], ["Zr", 0.4592, 0.493, 0.7758], ["O", 0.3241, 0.1826, 0.6857], ["Zr", 0.6838, 0.1969, 0.8768], ["Zr", 0.5697, 0.8981, 0.77], ["O", 0.149, 0.3052, 0.9631], ["O", 0.5983, 0.338, 0.685], ["O", 0.9811, 0.8292, 0.784], ["Zr", 0.3456, 0.5234, 0.6577], ["O", 0.8085, 0.6506, 0.6311], ["O", 0.2913, 0.0333, 0.7767], ["O", 0.5849, 0.81, 0.7336], ["Zr", 0.0107, 0.8143, 0.9376], ["O", 0.5184, 0.1895, 0.9163], ["O", 0.3294, 0.154, 0.6336], ["Zr", 0.7286, 0.6916, 0.8837], ["O", 0.2851, 0.4582, 0.7955], ["O", 0.8257, 0.2294, 0.8477], ["O", 0.09, 0.6956, 0.8237], ["Zr", 0.6809, 0.0079, 0.6616], ["O", 0.6288, 0.8086, 0.9039], ["Ga", 0.9709, 0.4875, 0.923], ["O", 0.5182, 0.047, 0.9623], ["O", 0.9823, 0.0883, 0.7469], ["Zr", 0.3538, 0.0059, 0.9348], ["O", 0.9665, 0.5213, 0.6342], ["Zr", 0.4013, 0.8106, 0.7117], ["Zr", 0.4846, 0.1679, 0.6596], ["Zr", 0.1079, 0.0164, 0.7699], ["O", 0.8122, 0.505, 0.8006], ["O", 0.8674, 0.6818, 0.9623], ["O", 0.9882, 0.9865, 0.9597], ["O", 0.8854, 0.4329, 0.6861], ["Zr", 0.4472, 0.8169, 0.8814], ["O", 0.1245, 0.1466, 0.8004], ["Zr", 0.6485, 0.7934, 0.8257], ["O", 0.1869, 0.8287, 0.6334], ["O", 0.4229, 0.483, 0.6936], ["O", 0.8325, 0.1628, 0.6396], ["O", 0.7165, 0.6276, 0.6811], ["Zr", 0.0683, 0.729, 0.8658], ["O", 0.522, 0.035, 0.6882], ["Zr", 0.6833, 0.4693, 0.8329], ["O", 0.2928, 0.6476, 0.6337], ["Zr", 0.1154, 0.3035, 0.817], ["O", 0.014, 0.3599, 0.7316], ["O", 0.0804, 0.4314, 0.9053], ["O", 0.5612, 0.2406, 0.7369], ["O", 0.3635, 0.8634, 0.9135], ["O", 0.7062, 0.9774, 0.8051], ["O", 0.3625, 0.2961, 0.7536], ["Ga", 0.0615, 0.7719, 0.7117], ["O", 0.665, 0.8208, 0.9593], ["Ga", 0.7591, 0.165, 0.8122], ["O", 0.3362, 0.1838, 0.9596], ["O", 0.7086, 0.0844, 0.913], ["Ga", 0.9161, 0.2058, 0.7558], ["O", 0.0666, 0.9317, 0.7239], ["O", 0.2549, 0.7361, 0.862], ["O", 0.727, 0.1068, 0.753], ["Zr", 0.4753, 0.2002, 0.7767], ["O", 0.7128, 0.8615, 0.6369], ["O", 0.649, 0.3254, 0.6344], ["Zr", 0.6011, 0.6762, 0.7063], ["O", 0.3969, 0.8013, 0.7929], ["O", 0.1008, 0.9158, 0.862], ["Ga", 0.6267, 0.1243, 0.7225], ["Zr", 0.2186, 0.4177, 0.8851], ["O", 0.4903, 0.7464, 0.6804], ["O", 0.573, 0.537, 0.7376], ["Zr", 0.4546, 0.3348, 0.7143], ["Zr", 0.0061, 0.0185, 0.8729], ["O", 0.3777, 0.6016, 0.8991], ["O", 0.5524, 0.0038, 0.8643], ["O", 0.6062, 0.5435, 0.9111], ["O", 0.4897, 0.53, 0.6332], ["O", 0.4892, 0.4945, 0.9614], ["Zr", 0.2637, 0.6597, 0.8197], ["O", 0.4664, 0.9602, 0.742], ["O", 0.927, 0.4273, 0.9602], ["O", 0.029, 0.6483, 0.7413], ["O", 0.6382, 0.3454, 0.9623], ["O", 0.0594, 0.1709, 0.6856], ["Zr", 0.4942, 0.6527, 0.9366], ["Zr", 0.1543, 0.1717, 0.938], ["O", 0.8067, 0.893, 0.6919], ["O", 0.3626, 0.6668, 0.9609], ["O", 0.1859, 0.8615, 0.962], ["O", 0.8467, 0.6159, 0.8628], ["Zr", 0.7931, 0.9774, 0.9305], ["Zr", 0.8588, 0.8125, 0.6568], ["O", 0.5886, 0.7026, 0.7876], ["O", 0.7799, 0.1404, 0.6966], ["O", 0.937, 0.256, 0.7938]]}, "definitions": "The barrier for holes is the channel's valence edge less the insulator's, and that for electrons is the insulator's conduction edge less the channel's. By our own rule, the glass's valence edge passes over one filled level for every 20 anions, which in oxides usually puts it 0.2 to 0.7 eV under the highest, and with nitrogen can put it further. Its conduction edge passes over up to as many empty levels that are spread over fewer than ten atoms.", "run_times": ["r²SCAN and HSE06 on the channel's crystal (4 atoms): 11 s on 16 vCPUs (Intel Xeon).", "melt, quench and vibrations of the glass with PET-MAD, 6 runs (116 atoms): 1,118 to 2,377 s each on 4 vCPUs (AMD EPYC, Intel Xeon).", "r²SCAN relaxation of the glass in the DFT code, 6 runs (116 atoms): 289 to 874 s each on 16 vCPUs (AMD EPYC, Intel Xeon).", "levels of the glass in the DFT code, once with HSE06 and twice with dielectric-dependent PBE0, 6 runs (116 atoms): 383 to 644 s each on 16 vCPUs (AMD EPYC, Intel Xeon).", "melt and quench of the insulator on the channel with PET-MAD, 10 runs (293 atoms): 792 to 1,807 s each on 16 vCPUs (AMD EPYC, Intel Xeon).", "r²SCAN relaxation of the stack in the DFT code, 10 runs (383 atoms): 392 to 703 s each on 16 vCPUs (AMD EPYC, Intel Xeon)."]}